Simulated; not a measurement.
{"formula": "Ba2YMoO6", "space_group": "P2_1/c", "property": "effective masses", "method": {"name": "r²SCAN+U without spin–orbit coupling or phonons, as the bare bands' conductivity masses, averaged over each edge's carriers at 300 K", "program": "The DFT code and BoltzTraP2 26.3.1"}, "notes": ["A carrier's mass is the harmonic mean over directions.", "The distance to the next band is the least at one k-point, among the states within 0.1 eV of the edge.", "A density-of-states mass is that of one band with both spins which would hold as many carriers.", "The moments are held in their order, which a real crystal may have lost at 300 K. Another order, even of nearly the same energy, can halve or double a heavy mass.", "The calculated cell is nearly 2 copies of a smaller one. That folds the bands, so the next band can be the same one, brought from another wavevector.", "These masses can depend strongly on the U, and with the same U two codes differed by a quarter in one of our tests. Real carriers in such a crystal may hop as small polarons, which are left out.", "The remaining notes are on the crystal's structure and ground state.", "The crystal's structure is within 0.1 Å of space group C2/m.", "The gap in r²SCAN+U may be too narrow, but a U on Mo or W can also open a gap in a crystal that is really a metal.", "r²SCAN+U can choose the wrong magnetic order, or give one to a crystal that really has none.", "A U can give moments to a compound with one d electron that really has none, as it does the metal SrVO₃, and VO₂, whose ions really pair."], "caution": "Some of these results are doubtful; see the notes after them.", "structure": {"cell": {"a": 5.938, "b": 5.929, "c": 10.334, "beta": 125.05}, "sites": [["Ba", "4e", 0.2504, -0.0001, 0.7501], ["Y", "2a", 0, 0, 0], ["Mo", "2d", 0.5, 0, 0.5], ["O", "4e", 0.2522, 0.2384, 0.4903], ["O", "4e", 0.2623, 0.771, 0.4912], ["O", "4e", 0.2812, -0.0005, 0.2626]], "relaxed_in": "r²SCAN+U (U = 2.7 eV on Mo)", "starting_structure": "a guess, made by putting other elements into a known structure and scaling its cell"}, "values": {"electron_mass_mₑ": 0.85, "electron_masses_by_direction_mₑ": {"along b": 0.59, "along a": 0.6, "normal to the ab plane": 6.2}, "electron_density_of_states_mass_mₑ": 0.78, "effective_density_of_conduction_states_at_300_K_per_cm3": 1.7e+19, "distance_to_the_next_conduction_band_of_its_spin_eV": 0.0, "distance_to_the_conduction_bottom_of_the_other_spin_eV": 0.53, "hole_mass_mₑ": 3.7, "hole_masses_by_direction_mₑ": {"normal to the ab plane": 1.8, "along b": 6.8, "along a": 9.3}, "hole_density_of_states_mass_mₑ": 4.7, "effective_density_of_valence_states_at_300_K_per_cm3": 2.5e+20, "distance_to_the_next_valence_band_of_its_spin_eV": 0.0, "distance_to_the_valence_top_of_the_other_spin_eV": 1.68}, "ground_state": {"method": "r²SCAN+U", "program": "dft", "energy_above_hull_meV_per_atom": 0, "magnetic_order": "ferromagnetic"}, "notes_on_the_results": {"on_the_method": {"known_error": "We have no test on magnets or on bands as narrow as its holes', whose masses depend strongly on the functional and the U, and whose real carriers often hop as small polarons."}}, "run_times": {"this_property": ["r²SCAN+U single point with band energies, 6 runs (20 atoms, 160 k-points, spin-polarised): from 20 s (bands at 1 k-point) to 3.4 min (bands at 255 k-points) on 16 vCPUs, summing to 8.1 min.", "BoltzTraP2, band interpolation and Boltzmann transport (20 atoms, 4 bands, 578 irreducible k-points): 5 s on 4 vCPUs (Intel Xeon).", "Together these used 2.2 vCPU-hours."]}}